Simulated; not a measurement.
{"formula": "Ca2SiS4", "space_group": "Pnma", "property": "point defect", "of": {"defect": "interstitial H"}, "method": {"name": "DD-RSH-CAM supercell at one k-point, with the atoms held where r²SCAN left them after a search in PBEsol, and corrected for its size", "program": "VASP 6.6.1, with our DFT code for the band gap and the permittivities, and pydefect 0.10.1 for the correction", "known_error": "Hydrogen's levels were 0.13 eV from measured ones on average in eight semiconductors, though in wide gaps it came out deep where a shallow state is also seen."}, "notes": ["Charges from +1 to −1 were calculated, in a supercell of 56 atoms whose images lie 10.3 Å apart. There, at one mean-value k-point, away from Γ, VASP relaxed eleven defect structures with PBEsol, and then, with r²SCAN, the best at each charge that the defect held. A relaxation stops, often at its first step in the second functional, once it is predicted to gain under 4 meV more in the first or 8 meV in the second, and that gain is counted. One that runs out of steps may have up to 50 meV left. The size correction (after Kumagai and Oba) uses a static permittivity of 7.5 to 8.0 by axis.", "Only its likeliest places were calculated, so a lower one may have been missed. Only the nearest neighbours are listed, so longer bonds may be left out.", "The remaining notes are on the crystal's structure and ground state.", "The gap in r²SCAN is typically 20 to 30% too narrow, by our tests."], "caution": "The crystal's structure or ground state is in some doubt; see the notes after the results.", "structure": {"cell": {"a": 13.585, "b": 8.19, "c": 6.218}, "sites": [["Ca", "4a", 0, 0, 0], ["Ca", "4c", 0.227, 0.25, 0.4828], ["Si", "4c", 0.4067, 0.25, 0.9055], ["S", "4c", 0.0532, 0.25, 0.7223], ["S", "4c", 0.4074, 0.25, 0.2455], ["S", "8d", 0.167, 0.5438, 0.2688]], "relaxed_in": "r²SCAN", "starting_structure": "a calculated one from the Materials Project"}, "values": {"host_band_gap_eV": 5.28, "stable_charges": [1, -1], "transition_levels": [{"charges": "+1/-1", "above_valence_band_eV": 3.07, "below_conduction_band_eV": 2.22}]}, "ground_state": {"method": "r²SCAN", "program": "our DFT code", "energy_above_hull_meV_per_atom": 0, "magnetic_order": "none"}, "notes_on_the_results": {"notes": ["VASP then ran DD-RSH-CAM on three of the defect's structures and on the perfect cell, with the atoms held. Those are the states that were stable in r²SCAN or might become so, and the hybrid hasn't tested any other charge. The valence-band top is the perfect cell's highest level, moved by r²SCAN's step from its k-point to the true top, and the gap of 5.3 eV is DD-RSH-CAM's by our DFT code. DD-RSH-CAM's share of exact exchange falls from 100% at short range to 24% at long range, which is the inverse of the crystal's electronic permittivity, and is half way between at 0.4 Å.", "As the Fermi level rises through the gap, the defect's charge goes from +1 to −1. (+1/−1) lies 3.07 eV above the valence-band top and 2.22 eV below the conduction-band bottom. It takes more than one electron at once (negative U), and there the charge 0 lies 0.94 eV higher.", "Counting from the valence-band top, the study from r²SCAN's energies, in HSE06's gap of 4.3 eV, has (+1/−1) at 2.32 eV. That puts (+1/−1) 1.93 eV below HSE06's conduction-band bottom.", "At a charge of +1, it has 1 S at 1.37 Å. At a charge of −1, it has 3 Ca at 2.26 Å.", "The remaining notes are on the crystal's structure and ground state.", "Learned potentials relaxed some other structures of this formula and put them higher, and DFT didn't calculate them, so one may still be lower."]}, "run_times": {"this_property": ["Our DFT code, r²SCAN DFPT permittivity and Born charges with their ground state (28 atoms, 18 k-points, further k-points of its own for the field's response): 26 s on 16 vCPUs (AMD EPYC).", "Our DFT code, RPA@r²SCAN dielectric matrix at one q-point with its ground state (28 atoms, 2 k-points, 2,886 empty bands, 100 eV screening cutoff): 4.5 min on 16 vCPUs (AMD EPYC).", "Our DFT code, DD-RSH-CAM single point (28 atoms, 8 k-points): 2.4 min on 16 vCPUs (AMD EPYC).", "Our DFT code, DD-RSH-CAM's screened stand-in single point with band energies (28 atoms, 8 k-points, bands at 1 k-point): 2.4 min on 16 vCPUs (AMD EPYC).", "Our DFT code, r²SCAN single point (28 atoms, 18 k-points): 15 s on 4 vCPUs (Intel Xeon 6975P-C).", "Our DFT code, HSE06 single point with band energies (28 atoms, 8 k-points, bands at 1 k-point): 2.2 min on 16 vCPUs (AMD EPYC).", "Our DFT code, r²SCAN single point with band energies (28 atoms, 32 k-points, bands at 4 k-points): 11 s on 16 vCPUs (AMD EPYC).", "Our DFT code, r²SCAN DFPT Γ-point phonons, permittivity and Born charges with their ground state (28 atoms, 18 k-points, further k-points of its own for the field's response): 91 s on 16 vCPUs (AMD EPYC).", "pydefect, finite-size charge corrections, 13 runs: 2 s each on 4 vCPUs, summing to 26 s.", "Its runs, timed or not, include those on the perfect crystal, and the semilocal search for the defect's structures."]}}